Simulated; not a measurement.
{"formula": "Sr2MgIrO6", "space_group": "Fm-3m", "property": "magnetic ground state among collinear orders", "method": {"name": "r²SCAN", "program": "dft", "known_error": "On insulators without a U in our tests, it told rightly whether a magnet has a net moment or is an antiferromagnet in 124 of 135, missed measured ordered moments by 0.4 μB on average, and gave an order to 9 of 22 that really have none."}, "notes": ["The moments are spins alone, and a site's is that within a sphere whose radius is about 0.4 of its atom's shortest bond. That holds only a third to three quarters of a 4d or 5d ion's spin.", "The values with spin–orbit coupling rest on a further run, with no atom moved and the spins started along c. All the others leave it out.", "The magnetic orders were compared without spin–orbit coupling, which is strong on Ir, and can change which is lowest."], "caution": "Some of these results are doubtful; see the notes after them.", "structure": {"cell": {"a": 7.889}, "sites": [["Sr", "8c", 0.25, 0.25, 0.25], ["Mg", "4a", 0, 0, 0], ["Ir", "4b", 0.5, 0.5, 0.5], ["O", "24e", 0.257, 0, 0]], "relaxed_in": "r²SCAN", "starting_structure": "a calculated one from the Materials Project"}, "values": {"magnetic_order": "antiferromagnetic", "kind_of_order_is_decided_in_this_method": true, "net_moment_μB_per_formula_unit": 0.0, "site_moments_μB": {"Ir": [1.11, -1.11], "O": [0.16, -0.16]}, "with_spin_orbit": {"sizes_of_spin_moments_μB": {"Ir": 1.03, "O": 0.15}}, "without_it_on_the_same_k_points": {"sizes_of_spin_moments_μB": {"Ir": 1.11, "O": 0.16}}, "list_of_orders": [{"order": "the ground state's order (spins opposed in 2/3 of the Ir–Ir pairs at 5.58 Å)", "energy_meV_per_magnetic_atom": -99}, {"order": "spins opposed in half of the Ir–Ir pairs at 5.58 Å", "energy_meV_per_magnetic_atom": -77}, {"order": "parallel spins", "energy_meV_per_magnetic_atom": 0}, {"order": "no moments", "energy_meV_per_magnetic_atom": 342}]}, "ground_state": {"method": "r²SCAN", "program": "dft", "energy_above_hull_meV_per_atom": 0}, "notes_on_the_results": {"notes": ["By their coarse meshes of k-points, the list's energies can be several meV off.", "Spins are opposed in 2/3 of the Ir–Ir pairs at 5.58 Å and in none at 7.89 Å. The spins form alternating (100) layers, 3.9 Å apart.", "This is the lowest state found from four collinear starts. The list's distances and energies, per Ir, are from rougher runs with fewer k-points, on the structure relaxed from parallel spins. With the full k-points, and relaxed only where that promised a gain, this state lies 99 meV per Ir below parallel spins.", "Without a U, the gap in r²SCAN of a compound with moments on an open d shell can be several times too narrow."]}}